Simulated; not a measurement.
{"formula": "CH7N7O4", "space_group": "P-1", "property": "refractive index and optical absorption", "method": {"name": "r²SCAN+rVV10 by independent particles, moved to HSE06's gap, without excitons, local fields, phonons or spin–orbit coupling", "program": "dft", "known_error": "In our tests on three crystals of molecules or rare-gas atoms the refractive index was 6 to 9% too high, partly because their relaxed cells are denser than the measured ones."}, "notes": ["Local fields, which are strong in a molecule or a molecular ion, would lower the index most along its bonds, and can halve the birefringence, though they hardly changed a carbonate's.", "The onsets rest on HSE06's gap, which is too narrow in such crystals, and leave out excitons, which lower a real edge and so take back much of that error, or reverse it. In our two tests, that gap lay 0.3 and 0.4 eV above the measured edge of absorption.", "Coordinates of k are in the reciprocal axes of the conventional cell.", "The remaining notes are on the crystal's structure and ground state.", "In a crystal of molecules, the gap in r²SCAN+rVV10 was typically 35 to 45% narrower than by G₀W₀ in our tests."], "values": {"refractive_index_at_long_wavelengths": 1.71, "electronic_permittivity": 2.92, "refractive_index_at_589_nm": 1.75, "refractive_index_at_589_nm_by_polarisation": {"nearly perpendicular to the ac plane": 1.45, "at 38° from c": 1.85, "at 34° from a": 1.91}, "birefringence_at_long_wavelengths": 0.402, "birefringence_at_589_nm": 0.454, "abbe_number": 23, "onset_of_direct_absorption_at_1_per_μm_eV": 3.65, "onset_above_band_gap_eV": 0.03, "onset_of_direct_absorption_at_10_per_μm_eV": 4.58, "direct_absorption_at_589_nm_per_μm": 0, "efficiency_of_an_ideal_solar_cell_0.5_μm_thick_by_direct_absorption_percent": 0.6}, "structure": {"cell": {"a": 6.975, "b": 7.089, "c": 8.273, "alpha": 106.44, "beta": 94.42, "gamma": 117.6}, "sites": [["C", "2i", 0.1842, 0.2622, 0.05], ["H", "2i", 0.0591, 0.7423, 0.83], ["H", "2i", 0.1041, 0.7498, 0.0418], ["H", "2i", 0.1616, 0.2444, 0.8005], ["H", "2i", 0.2458, 0.2757, 0.2998], ["H", "2i", 0.3944, 0.244, 0.8983], ["H", "2i", 0.3769, 0.5883, 0.7194], ["H", "2i", 0.4891, 0.1323, 0.2082], ["O", "2i", 0.1391, 0.2626, 0.5155], ["O", "2i", 0.1543, 0.7602, 0.6208], ["O", "2i", 0.3647, 0.8009, 0.1977], ["O", "2i", 0.4227, 0.7445, 0.4364], ["N", "2i", 0.0005, 0.2741, 0.0639], ["N", "2i", 0.0479, 0.7549, 0.4923], ["N", "2i", 0.1168, 0.7708, 0.3452], ["N", "2i", 0.2512, 0.2468, 0.9039], ["N", "2i", 0.3132, 0.7727, 0.3337], ["N", "2i", 0.3003, 0.2663, 0.1885], ["N", "2i", 0.4985, 0.731, 0.8175]], "relaxed_in": "r²SCAN+rVV10", "starting_structure": "a measured one from the Crystallography Open Database"}, "ground_state": {"method": "r²SCAN+rVV10", "program": "dft", "energy_above_hull_meV_per_atom": 482, "magnetic_order": "none"}, "notes_on_the_results": {"notes": ["Every transition is moved up by 1.10 eV, which makes the least direct gap 3.65 eV, as in HSE06. That is also its band gap, to within 0.02 eV.", "The transition across r²SCAN+rVV10's least direct gap, at the zone-boundary point k = (0.5, −0.5, 0.5), is weak: its Kane energy 2|p|²/m is 0.05 eV, as a mean over polarisations. The first transition at that point whose mean Kane energy is 1 eV or more lies 1.38 eV higher.", "Some polarisation reaches 1 per μm at 3.65 eV, and at 4.01 eV all of them do, a spread of 0.36 eV. The first polarisation lies at 44° from c and the last at 54° from a, 74° apart.", "Up to 11 eV, the mean ε₂, smoothed by 0.1 eV, has peaks of 2.6 at 5.0 eV, 2.5 at 5.9 eV and 4.1 at 7.7 eV.", "The remaining notes are on the crystal's structure and ground state.", "Its volume ends 8% smaller than in the measured structure from which it began. The calculation leaves out thermal and zero-point expansion."]}, "run_times": {"this_property": ["HSE06 single point (38 atoms, 32 k-points): 23 s on 16 vCPUs (AMD EPYC).", "r²SCAN+rVV10 single point with independent-particle optics (38 atoms, 48 k-points, 157 bands, k·p interpolation between the k-points): 46 s on 16 vCPUs (Intel Xeon).", "r²SCAN+rVV10 single point with independent-particle optics (38 atoms, 48 k-points, 1 k-point for the optics, 52 empty bands): 25 s on 16 vCPUs (Intel Xeon).", "Together these used 25 vCPU-minutes."]}}